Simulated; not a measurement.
{"formula": "Tl3Mn2PuSe6", "space_group": "C2/m", "property": "relaxed structure and formation energy", "method": {"name": "r²SCAN+rVV10", "program": "dft", "known_error": "On compounds of Pa to Cm in our tests, with or without rVV10, it missed over 50 measured formation enthalpies by 0.07 to 0.08 eV per atom and 147 volumes by 2.2% on average."}, "notes": ["A learned potential took the relaxation's first steps, and DFT finished it. No distortion of lower symmetry was looked for, except any that an order of spins or orbitals brings, so the crystal may be unstable against one.", "The values with spin–orbit coupling rest on a further run, with no atom moved and the spins started along c. All the others leave it out. With Pa to Cm we haven't tested the coupling's effect on the formation energy against measurement, and it can differ much between functionals and between programs.", "The hull is built from a list of measured and predicted phases of these elements, in the same method. Most of those were relaxed by a learned potential and then loosely by DFT, which in a few left the potential's cell as it was.", "In our tests the cohesive energies of 22 transition metals missed by 0.4 eV per atom on average, and a compound carries its elements' errors in proportion.", "In our tests the cohesive energies of Th to Cm missed by up to 1 eV per atom.", "Without spin–orbit coupling, which lowers free atoms of Tl, Pb, Bi and Po, the cohesive energy is too high.", "The density takes Pu's mass number as 244.", "The states at the Fermi level are averaged over about 0.1 eV.", "A label such as Tl1 counts that element's sites, in the structure's order.", "Our list of phases has no other structure of this formula, so none was compared.", "A partly filled 5f shell has several states in r²SCAN, and a calculation can end in one that is up to 0.1 eV per atom above the lowest, with another gap and another ranking of the magnetic orders.", "The moments on plutonium are the spins alone, without the orbital moment, which opposes the spin and is usually as large or larger. The real moments on plutonium, and their order, may be quite different, or they may vanish. With five 5f electrons plutonium's real moment is about 1 μB at most, and with six it is zero, so a larger spin here doesn't mean a larger real moment.", "Plutonium has no stable isotope, so this crystal is radioactive.", "r²SCAN puts the filled 5f levels of plutonium too high and the empty ones too low, which can close a gap, and then makes its magnetic order unreliable.", "Without a U, r²SCAN+rVV10 can turn an insulating sulfide or selenide with moments into a metal, as r²SCAN did GaV₄S₈ in our tests, though most such metals had no gap in HSE06 either.", "r²SCAN+rVV10 can give a metal moments that are too large, or that the real one lacks, and can choose the wrong order."], "structure": {"cell": {"a": 6.93, "b": 11.606, "c": 7.955, "beta": 106.62}, "sites": [["Tl", "2a", 0, 0, 0], ["Tl", "4g", 0, 0.3415, 0], ["Mn", "4h", 0, 0.1695, 0.5], ["Pu", "2d", 0, 0.5, 0.5], ["Se", "4i", 0.2067, 0, 0.6879], ["Se", "8j", 0.239, 0.3236, 0.7006]], "relaxed_in": "r²SCAN+rVV10", "before_relaxation": {"source": "a calculated one from the Alexandria database", "space_group": "C2/m", "cell": {"a": 6.843, "b": 11.767, "c": 8.054, "beta": 106.3}, "sites": [["Tl", "2a", 0, 0, 0], ["Tl", "4g", 0, 0.3421, 0], ["Mn", "4h", 0, 0.1676, 0.5], ["Pu", "2d", 0, 0.5, 0.5], ["Se", "4i", 0.1989, 0, 0.6861], ["Se", "8j", 0.2442, 0.3186, 0.6929]]}}, "values": {"formation_energy_eV_per_atom": -0.895, "energy_above_hull_meV_per_atom": 19, "cohesive_energy_eV_per_atom": 3.72, "band_gap_eV": 0.0, "states_at_fermi_level_per_eV_per_atom": 0.33, "unenhanced_sommerfeld_coefficient_mJ_per_K2_per_mol_of_atoms": 0.78, "density_g_per_cm3": 7.81, "volume_Å3_per_atom": 25.55, "magnetic_order": "ferromagnetic", "kind_of_order_is_decided_in_this_method": true, "net_moment_μB_per_formula_unit": 13.01, "formation_energy_with_spin_orbit_eV_per_atom": -0.865, "band_gap_with_spin_orbit_eV": 0.0, "states_at_fermi_level_with_spin_orbit_per_eV_per_atom": 0.31, "dimensions_of_bonding": 3, "is_polar": false, "nearest_neighbours_Å": {"Mn–Se": 2.63, "Pu–Se": 2.82, "Tl–Se": 3.19}, "neighbours": {"Tl1": "6 Se (2 at 3.20 and 4 at 3.27 Å)", "Tl2": "6 Se (2 at 3.19, 2 at 3.27 and 2 at 3.29 Å) and 1 Tl at 3.68 Å", "Mn": "6 Se (2 at 2.63, 2 at 2.64 and 2 at 2.73 Å) [MnSe₆ octahedron, angles 83 to 95°]", "Pu": "6 Se (4 at 2.82 and 2 at 2.85 Å) [PuSe₆ octahedron, angles 85 to 95°]", "Se1": "2 Mn at 2.63 Å, 1 Pu at 2.85 Å and 3 Tl (1 at 3.20 and 2 at 3.29 Å)", "Se2": "2 Mn at 2.64 and 2.73 Å, 1 Pu at 2.82 Å and 3 Tl (1 at 3.19 and 2 at 3.27 Å)"}, "shortest_distances_of_other_pairs_Å": {"Mn–Pu": 3.84, "Mn–Mn": 3.93}, "lowest_mixture_of_other_formulas": [{"formula": "TlMnSe2", "space_group": "R-3m", "share_of_atoms": 0.667, "formation_energy_eV_per_atom": -0.674, "structure_is_from": "OQMD"}, {"formula": "TlPuSe2", "space_group": "R-3m", "share_of_atoms": 0.333, "formation_energy_eV_per_atom": -1.394, "structure_is_from": "Alexandria"}], "energy_above_that_mixture_meV_per_atom": 19}, "notes_on_the_results": {"notes": ["Through its 6 Se, each Tl shares edges with 6 Tl, 4 Mn and 2 Pu, and corners with 4 Mn and 2 Pu. Through its 6 Se, Mn shares edges with 6 Tl, 3 Mn and 3 Pu, and corners with 6 Tl. Through its 6 Se, Pu shares edges with 6 Tl and 6 Mn, and corners with 6 Tl.", "The formation energy is relative to hcp Tl, antiferromagnetic δ-Mn (lower in r²SCAN+rVV10 than its usual form), distorted δ-Pu (not its usual form, antiferromagnetic in r²SCAN+rVV10, unlike the real metal) and trigonal Se."]}, "run_times": {"relaxation_and_ground_state": ["The learned potential PET-OMat, first guess at the structure, which DFT may not use (12 atoms): 12 s on 4 vCPUs (Intel Xeon).", "r²SCAN+rVV10 single point (12 atoms, 30 k-points, spin-polarised): 3.1 min on 4 vCPUs (Intel Xeon).", "r²SCAN+rVV10 single point, 15 runs (spin-polarised, light settings): from 44 s (24 atoms, 60 k-points) to 6.3 min (12 atoms, 144 k-points) on 16 vCPUs, summing to 28 min.", "r²SCAN+rVV10 single point (24 atoms, 72 k-points, spin-polarised, light settings): 9.8 min on 32 vCPUs (Intel Xeon).", "r²SCAN+rVV10 relaxation, 5 runs (spin-polarised): from 5.4 min (12 atoms, 160 k-points, 11 steps) to 27 min (48 atoms, 84 k-points, 6 steps) on 16 vCPUs, summing to 62 min.", "r²SCAN+rVV10 single point, with its SCF unconverged (24 atoms, 72 k-points, spin-polarised, light settings): 9.6 min on 16 vCPUs (Intel Xeon).", "r²SCAN+rVV10 single point with band energies, 3 runs (12 atoms, 336 k-points, spin-polarised): from 3.5 min (bands at 27 k-points) to 5.8 min (bands at 226 k-points) on 16 vCPUs (Intel Xeon), summing to 14 min.", "r²SCAN+rVV10 single point with density of states (12 atoms, 63 k-points, 504-point k-mesh for the density of states, spin-polarised): 2.0 min on 16 vCPUs (Intel Xeon).", "r²SCAN+rVV10+SOC single point with density of states (12 atoms, 63 k-points, 504-point k-mesh for the density of states): 9.2 min on 16 vCPUs (Intel Xeon).", "Together these used 39 vCPU-hours."]}}